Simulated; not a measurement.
{"formula": "Ba2SrAs4", "space_group": "Fdd2", "property": "point defect", "of": {"defect": "Te on As's site", "site": ["As", "16b", 0.0943, 0.3287, 0.9967]}, "method": {"name": "DD-RSH-CAM supercell at one k-point, with the atoms held where r²SCAN+rVV10 left them after a search in PBEsol, and corrected for its size", "program": "VASP 6.6.1, with our DFT code for the band gap and the permittivities, and pydefect 0.10.1 for the correction", "known_error": "Seventeen donors' levels were 0.19 eV from measured ones on average, but the six deeper than 0.1 eV were 0.4 off and the worst 1.7."}, "notes": ["Charges from +1 to −1 were calculated, in a supercell of 56 atoms whose images lie 12.2 Å apart. There, at one mean-value k-point, away from Γ, VASP relaxed eleven defect structures with PBEsol, and then, with r²SCAN+rVV10, the best at each charge that the defect held. A relaxation stops, often at its first step in the second functional, once it is predicted to gain under 4 meV more in the first or 8 meV in the second, and that gain is counted. One that runs out of steps may have up to 50 meV left. The size correction (after Kumagai and Oba) uses a static permittivity of 13.5 to 18.7 by axis. Of two sites it is on the one that is lowest at a charge of +1, by 0.78 eV in PBEsol. Its other charges were started only there, and on another site its levels may differ.", "VASP then ran DD-RSH-CAM on four of the defect's structures and on the perfect cell, with the atoms held. Those are the states that were stable in r²SCAN or might become so, and the hybrid hasn't tested any other charge. The valence-band top is the perfect cell's highest level, moved by r²SCAN's step from its k-point to the true top, and the gap of 1.3 eV is DD-RSH-CAM's by our DFT code. DD-RSH-CAM's share of exact exchange falls from 100% at short range to 11% at long range, which is the inverse of the crystal's electronic permittivity, and is half way between at 0.4 Å.", "Only the nearest neighbours are listed, so longer bonds may be left out."], "caution": "Some of these results are doubtful; see the notes after them.", "structure": {"cell": {"a": 15.409, "b": 18.753, "c": 6.078}, "sites": [["Ba", "16b", -0.0008, 0.168, 0], ["Sr", "8a", 0, 0, 0.5172], ["As", "16b", 0.0819, 0, 0.0145], ["As", "16b", 0.0943, 0.3287, 0.9967]], "relaxed_in": "r²SCAN+rVV10", "starting_structure": "a calculated one, made by putting other elements into a structure from the Materials Project or the Crystallography Open Database and relaxing it with the learned potential PET-OMat"}, "values": {"host_band_gap_eV": 1.26, "stable_charges": [1, 0, -1], "transition_levels": [{"charges": "+1/0", "above_valence_band_eV": 0.65, "below_conduction_band_eV": 0.61}, {"charges": "0/-1", "above_valence_band_eV": 0.91, "below_conduction_band_eV": 0.35}]}, "ground_state": {"method": "r²SCAN+rVV10", "program": "our DFT code", "energy_above_hull_meV_per_atom": 7, "magnetic_order": "none"}, "notes_on_the_results": {"notes": ["As the Fermi level rises through the gap, the defect's charge goes from +1 to 0, then −1. (+1/0) lies 0.65 eV above the valence-band top and 0.61 eV below the conduction-band bottom. (0/−1) lies 0.91 eV above the valence-band top and 0.35 eV below the conduction-band bottom.", "Counting from the valence-band top, the study from r²SCAN+rVV10's energies, in HSE06's gap of 1.2 eV, has (+1/0) at 0.56 eV; (0/−1) at 0.84 eV. That puts (+1/0) 0.62 eV and (0/−1) 0.34 eV below HSE06's conduction-band bottom.", "At a charge of +1, it has 1 As at 2.78 Å and 1 Sr at 3.30 Å, where As had 1 As at 2.47 Å and 1 Sr at 3.14 Å. At a charge of 0, with one unpaired electron and 66% of the atoms' spin on one As and one Te, it has 1 As at 3.19 Å, 4 Ba at 3.32 to 3.56 Å and 2 Sr at 3.32 to 3.34 Å, where As had 1 As at 2.47 Å, 1 Sr at 3.14 Å and 4 Ba at 3.32 to 3.38 Å, and lies 0.5 Å off the site. At a charge of −1, it has 2 Sr at 3.22 to 3.35 Å, 4 Ba at 3.25 to 3.59 Å and 2 As at 3.57 to 3.75 Å, where As had 1 As at 2.47 Å, 1 Sr at 3.14 Å and 4 Ba at 3.32 to 3.38 Å, and lies 0.7 Å off the site.", "Not every starting structure settled in the search for a distortion that traps an electron at a charge of +1, so a lower state at a charge of 0 may have been missed.", "The remaining notes are on the crystal's structure and ground state.", "At its size, the gap in r²SCAN+rVV10 is typically 20 to 40% too narrow, by our tests, and can be under half the real one."]}, "run_times": {"this_property": ["Our DFT code, r²SCAN DFPT permittivity and Born charges with their ground state (14 atoms, 96 k-points, further k-points of its own for the field's response): 2.0 min on 16 vCPUs (Intel Xeon).", "Our DFT code, RPA@r²SCAN dielectric matrix at one q-point with its ground state (14 atoms, 3 k-points, 1,832 empty bands, 150 eV screening cutoff): 91 s on 16 vCPUs (AMD EPYC).", "Our DFT code, DD-RSH-CAM single point (14 atoms, 45 k-points): 4.1 min on 16 vCPUs (Intel Xeon).", "Our DFT code, DD-RSH-CAM's screened stand-in single point with band energies (14 atoms, 45 k-points, bands at 2 k-points): 4.4 min on 16 vCPUs (Intel Xeon).", "Our DFT code, r²SCAN single point, 2 runs (14 atoms): 17 s (24 k-points) and 42 s (96 k-points) on 4 vCPUs (AMD EPYC).", "Our DFT code, r²SCAN single point with band energies (14 atoms, 48 k-points, bands at 88 k-points): 30 s on 16 vCPUs (AMD EPYC).", "Our DFT code, r²SCAN single point with band energies (14 atoms, 48 k-points, bands at 4 k-points): 28 s on 4 vCPUs (AMD EPYC).", "Our DFT code, HSE06 single point with band energies (14 atoms, 45 k-points, bands at 2 k-points): 4.7 min on 16 vCPUs (AMD EPYC).", "Our DFT code, r²SCAN single point with band energies (14 atoms, 75 k-points, bands at 4 k-points): 45 s on 4 vCPUs (Intel Xeon).", "Our DFT code, r²SCAN DFPT Γ-point phonons, permittivity and Born charges with their ground state (14 atoms, 48 k-points, further k-points of its own for the field's response): 2.4 min on 16 vCPUs (AMD EPYC).", "pydefect, finite-size charge corrections, 21 runs: 1 to 3 s each on 4 vCPUs (AMD EPYC), summing to 52 s.", "Its runs, timed or not, include those on the perfect crystal, and the semilocal search for the defect's structures."]}}